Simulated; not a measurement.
{"series": "On α-AlF₃(01-12) with one added AlF₃ unit, one Al atom takes one I after another", "what_changes": "their number", "about": "These values are gathered from the members' own records, and the series may have further members that aren't given here. A pair of members is compared in the methods that have both. The methods disagree on it if two put it in opposite orders, each by more than any stated margin, and it's otherwise too close to tell if one is within that margin. Signs are counted likewise. A percentage is null where the mean size is within the margin. Agreement between methods doesn't show that they're right.", "quantities": [{"quantity": "the energy to take up the last ligand from its acid, in eV", "methods_and_checks": ["A model of a step in thermal atomic layer etching. Materials and reagents are varied systematically, so this pair needn't be a known or workable etch. Each value is the energy of its equation's right side less the left, so a large positive one is a very unfavourable step. What isn't in square brackets is a gas. Each gas is the one written molecule, though some would condense or form dimers, as those of Al and Ga do strongly. Plane-wave PAW DFT, with no zero-point terms. Learned potentials proposed the structures, r²SCAN+rVV10 converged them, and any other method is a single point on those. RPBE has no dispersion term, so can put a state that dispersion binds, as it does a large adsorbed molecule, far too high. This sort missed our check against the temperatures at which chlorosilanes and TiCl₄ begin to etch fluoride powders, which tests only an order. Over 17 cases, the energy of an atom's whole removal from one flat face in r²SCAN+rVV10 put 28 of 38 like pairs (74%) in the measured order, where the mark was 75% and chance gives 50%. Those cases rest on seven slabs, and no other ligand or sort of surface was tested. With two or more ligands on the atom, one search alone can miss a far lower form. "], "members": [{"member": "1", "note": "[surface] + HI → [Al with 1 I] + HF.", "r²SCAN+rVV10": 0.51, "HSE06-D3(BJ)": 0.33, "rev-vdW-DF2": 0.5, "RPBE": 0.47, "ωB97M-V": 0.46}, {"member": "2", "note": "[Al with 1 I] + HI → [Al with 2 I] + HF. With 2 I, the Al atom has moved 3.3 Å from its site. By a learned potential, the surface with 2 I on its Al atom and 2 F fewer is metastable by about 0.4 eV.", "r²SCAN+rVV10": 0.63, "HSE06-D3(BJ)": 0.4, "rev-vdW-DF2": 0.56, "RPBE": 0.75, "ωB97M-V": 0.56}, {"member": "3", "note": "[Al with 2 I] + HI → [Al with 3 I] + HF. With 2 I, the Al atom has moved 3.3 Å from its site. By a learned potential, the surface with 2 I on its Al atom and 2 F fewer is metastable by about 0.4 eV.", "r²SCAN+rVV10": 0.61, "HSE06-D3(BJ)": 0.31, "rev-vdW-DF2": 0.56, "RPBE": 0.64, "ωB97M-V": 0.57}], "agreement": {"margin": 0.03, "all methods but RPBE": {"on_each_member's_sign": {"agree": 3, "disagree": 0}, "on_each_pair's_order": {"agree": 1, "disagree": 0, "too_close_to_tell": 2}}, "all methods": {"on_each_member's_sign": {"agree": 3, "disagree": 0}, "on_each_pair's_order": {"agree": 1, "disagree": 0, "too_close_to_tell": 2}}, "HSE06-D3(BJ) against r²SCAN+rVV10": {"on_each_member's_sign": {"agree": 3, "disagree": 0}, "on_each_pair's_order": {"agree": 1, "disagree": 0, "too_close_to_tell": 2}, "mean_difference": -0.237, "mean_absolute_difference_as_percent_of_the_mean_size": 40.6, "mean_absolute_difference_in_changes_between_members_as_percent_of_their_mean_size": 100.0}, "rev-vdW-DF2 against r²SCAN+rVV10": {"on_each_member's_sign": {"agree": 3, "disagree": 0}, "on_each_pair's_order": {"agree": 2, "disagree": 0, "too_close_to_tell": 1}, "mean_difference": -0.0433, "mean_absolute_difference_as_percent_of_the_mean_size": 7.4, "mean_absolute_difference_in_changes_between_members_as_percent_of_their_mean_size": 50.0}, "ωB97M-V against r²SCAN+rVV10": {"on_each_member's_sign": {"agree": 3, "disagree": 0}, "on_each_pair's_order": {"agree": 2, "disagree": 0, "too_close_to_tell": 1}, "mean_difference": -0.0533, "mean_absolute_difference_as_percent_of_the_mean_size": 9.1, "mean_absolute_difference_in_changes_between_members_as_percent_of_their_mean_size": 25.0}, "RPBE against r²SCAN+rVV10": {"on_each_member's_sign": {"agree": 3, "disagree": 0}, "on_each_pair's_order": {"agree": 2, "disagree": 0, "too_close_to_tell": 1}, "mean_difference": 0.0367, "mean_absolute_difference_as_percent_of_the_mean_size": 10.9, "mean_absolute_difference_in_changes_between_members_as_percent_of_their_mean_size": 133.3}}}, {"quantity": "the energy for the atom to leave with its ligands, in eV", "methods_and_checks": ["A model of a step in thermal atomic layer etching. Materials and reagents are varied systematically, so this pair needn't be a known or workable etch. Each value is the energy of its equation's right side less the left, so a large positive one is a very unfavourable step. What isn't in square brackets is a gas. Each gas is the one written molecule, though some would condense or form dimers, as those of Al and Ga do strongly. Plane-wave PAW DFT, with no zero-point terms. Learned potentials proposed the structures, r²SCAN+rVV10 converged them, and any other method is a single point on those. RPBE has no dispersion term, so can put a state that dispersion binds, as it does a large adsorbed molecule, far too high. This sort missed our check against the temperatures at which chlorosilanes and TiCl₄ begin to etch fluoride powders, which tests only an order. Over 17 cases, the energy of an atom's whole removal from one flat face in r²SCAN+rVV10 put 28 of 38 like pairs (74%) in the measured order, where the mark was 75% and chance gives 50%. Those cases rest on seven slabs, and no other ligand or sort of surface was tested. With two or more ligands on the atom, one search alone can miss a far lower form. "], "members": [{"member": "1", "note": "[Al with 1 I] → [vacancy] + AlF₂I.", "r²SCAN+rVV10": 3.33, "HSE06-D3(BJ)": 3.07, "rev-vdW-DF2": 2.7, "RPBE": 1.62, "ωB97M-V": 3.18}, {"member": "2", "note": "[Al with 2 I] → [vacancy] + AlFI₂. With 2 I, the Al atom has moved 3.3 Å from its site. By a learned potential, the surface with 2 I on its Al atom and 2 F fewer is metastable by about 0.4 eV.", "r²SCAN+rVV10": 3.02, "HSE06-D3(BJ)": 2.86, "rev-vdW-DF2": 2.48, "RPBE": 1.15, "ωB97M-V": 2.95}, {"member": "3", "note": "[Al with 3 I] → [vacancy] + AlI₃.", "r²SCAN+rVV10": 2.72, "HSE06-D3(BJ)": 2.71, "rev-vdW-DF2": 2.24, "RPBE": 0.78, "ωB97M-V": 2.7}], "agreement": {"margin": 0.03, "all methods but RPBE": {"on_each_member's_sign": {"agree": 3, "disagree": 0}, "on_each_pair's_order": {"agree": 3, "disagree": 0}}, "all methods": {"on_each_member's_sign": {"agree": 3, "disagree": 0}, "on_each_pair's_order": {"agree": 3, "disagree": 0}}, "HSE06-D3(BJ) against r²SCAN+rVV10": {"on_each_member's_sign": {"agree": 3, "disagree": 0}, "on_each_pair's_order": {"agree": 3, "disagree": 0}, "mean_difference": -0.143, "mean_absolute_difference_as_percent_of_the_mean_size": 4.7, "mean_absolute_difference_in_changes_between_members_as_percent_of_their_mean_size": 41.0}, "rev-vdW-DF2 against r²SCAN+rVV10": {"on_each_member's_sign": {"agree": 3, "disagree": 0}, "on_each_pair's_order": {"agree": 3, "disagree": 0}, "mean_difference": -0.55, "mean_absolute_difference_as_percent_of_the_mean_size": 18.2, "mean_absolute_difference_in_changes_between_members_as_percent_of_their_mean_size": 24.6}, "ωB97M-V against r²SCAN+rVV10": {"on_each_member's_sign": {"agree": 3, "disagree": 0}, "on_each_pair's_order": {"agree": 3, "disagree": 0}, "mean_difference": -0.08, "mean_absolute_difference_as_percent_of_the_mean_size": 2.6, "mean_absolute_difference_in_changes_between_members_as_percent_of_their_mean_size": 21.3}, "RPBE against r²SCAN+rVV10": {"on_each_member's_sign": {"agree": 3, "disagree": 0}, "on_each_pair's_order": {"agree": 3, "disagree": 0}, "mean_difference": -1.84, "mean_absolute_difference_as_percent_of_the_mean_size": 60.9, "mean_absolute_difference_in_changes_between_members_as_percent_of_their_mean_size": 37.7}}}, {"quantity": "the energy of the whole removal from this site, in eV", "methods_and_checks": ["A model of a step in thermal atomic layer etching. Materials and reagents are varied systematically, so this pair needn't be a known or workable etch. Each value is the energy of its equation's right side less the left, so a large positive one is a very unfavourable step. What isn't in square brackets is a gas. Each gas is the one written molecule, though some would condense or form dimers, as those of Al and Ga do strongly. Plane-wave PAW DFT, with no zero-point terms. Learned potentials proposed the structures, r²SCAN+rVV10 converged them, and any other method is a single point on those. RPBE has no dispersion term, so can put a state that dispersion binds, as it does a large adsorbed molecule, far too high. This sort missed our check against the temperatures at which chlorosilanes and TiCl₄ begin to etch fluoride powders, which tests only an order. Over 17 cases, the energy of an atom's whole removal from one flat face in r²SCAN+rVV10 put 28 of 38 like pairs (74%) in the measured order, where the mark was 75% and chance gives 50%. Those cases rest on seven slabs, and no other ligand or sort of surface was tested. With two or more ligands on the atom, one search alone can miss a far lower form. "], "members": [{"member": "1", "note": "[surface] + HI → [vacancy] + AlF₂I + HF.", "r²SCAN+rVV10": 3.83, "HSE06-D3(BJ)": 3.41, "rev-vdW-DF2": 3.2, "RPBE": 2.09, "ωB97M-V": 3.64}, {"member": "2", "note": "[surface] + 2 HI → [vacancy] + AlFI₂ + 2 HF.", "r²SCAN+rVV10": 4.15, "HSE06-D3(BJ)": 3.6, "rev-vdW-DF2": 3.54, "RPBE": 2.37, "ωB97M-V": 3.97}, {"member": "3", "note": "[surface] + 3 HI → [vacancy] + AlI₃ + 3 HF.", "r²SCAN+rVV10": 4.47, "HSE06-D3(BJ)": 3.75, "rev-vdW-DF2": 3.86, "RPBE": 2.64, "ωB97M-V": 4.28}], "agreement": {"margin": 0.03, "all methods but RPBE": {"on_each_member's_sign": {"agree": 3, "disagree": 0}, "on_each_pair's_order": {"agree": 3, "disagree": 0}}, "all methods": {"on_each_member's_sign": {"agree": 3, "disagree": 0}, "on_each_pair's_order": {"agree": 3, "disagree": 0}}, "HSE06-D3(BJ) against r²SCAN+rVV10": {"on_each_member's_sign": {"agree": 3, "disagree": 0}, "on_each_pair's_order": {"agree": 3, "disagree": 0}, "mean_difference": -0.563, "mean_absolute_difference_as_percent_of_the_mean_size": 13.6, "mean_absolute_difference_in_changes_between_members_as_percent_of_their_mean_size": 46.9}, "rev-vdW-DF2 against r²SCAN+rVV10": {"on_each_member's_sign": {"agree": 3, "disagree": 0}, "on_each_pair's_order": {"agree": 3, "disagree": 0}, "mean_difference": -0.617, "mean_absolute_difference_as_percent_of_the_mean_size": 14.9, "mean_absolute_difference_in_changes_between_members_as_percent_of_their_mean_size": 3.1}, "ωB97M-V against r²SCAN+rVV10": {"on_each_member's_sign": {"agree": 3, "disagree": 0}, "on_each_pair's_order": {"agree": 3, "disagree": 0}, "mean_difference": -0.187, "mean_absolute_difference_as_percent_of_the_mean_size": 4.5, "mean_absolute_difference_in_changes_between_members_as_percent_of_their_mean_size": 1.6}, "RPBE against r²SCAN+rVV10": {"on_each_member's_sign": {"agree": 3, "disagree": 0}, "on_each_pair's_order": {"agree": 3, "disagree": 0}, "mean_difference": -1.78, "mean_absolute_difference_as_percent_of_the_mean_size": 43.0, "mean_absolute_difference_in_changes_between_members_as_percent_of_their_mean_size": 14.1}}}, {"quantity": "the energy of the whole removal from the bulk crystal, in eV", "methods_and_checks": ["A model of a step in thermal atomic layer etching. Materials and reagents are varied systematically, so this pair needn't be a known or workable etch. Each value is the energy of its equation's right side less the left, so a large positive one is a very unfavourable step. What isn't in square brackets is a gas. Each gas is the one written molecule, though some would condense or form dimers, as those of Al and Ga do strongly. Plane-wave PAW DFT, with no zero-point terms. Learned potentials proposed the structures, r²SCAN+rVV10 converged them, and any other method is a single point on those. RPBE has no dispersion term, so can put a state that dispersion binds, as it does a large adsorbed molecule, far too high. This sort missed our check against the temperatures at which chlorosilanes and TiCl₄ begin to etch fluoride powders, which tests only an order. Over 17 cases, the energy of an atom's whole removal from one flat face in r²SCAN+rVV10 put 28 of 38 like pairs (74%) in the measured order, where the mark was 75% and chance gives 50%. Those cases rest on seven slabs, and no other ligand or sort of surface was tested. With two or more ligands on the atom, one search alone can miss a far lower form. "], "members": [{"member": "1", "note": "[Al's share of the crystal] + HI → AlF₂I + HF.", "r²SCAN+rVV10": 3.75, "HSE06-D3(BJ)": 3.35, "rev-vdW-DF2": 3.18, "RPBE": 2.09, "ωB97M-V": 3.58}, {"member": "2", "note": "[Al's share of the crystal] + 2 HI → AlFI₂ + 2 HF.", "r²SCAN+rVV10": 4.07, "HSE06-D3(BJ)": 3.54, "rev-vdW-DF2": 3.52, "RPBE": 2.37, "ωB97M-V": 3.91}, {"member": "3", "note": "[Al's share of the crystal] + 3 HI → AlI₃ + 3 HF.", "r²SCAN+rVV10": 4.39, "HSE06-D3(BJ)": 3.7, "rev-vdW-DF2": 3.84, "RPBE": 2.64, "ωB97M-V": 4.22}], "agreement": {"margin": 0.03, "all methods but RPBE": {"on_each_member's_sign": {"agree": 3, "disagree": 0}, "on_each_pair's_order": {"agree": 3, "disagree": 0}}, "all methods": {"on_each_member's_sign": {"agree": 3, "disagree": 0}, "on_each_pair's_order": {"agree": 3, "disagree": 0}}, "HSE06-D3(BJ) against r²SCAN+rVV10": {"on_each_member's_sign": {"agree": 3, "disagree": 0}, "on_each_pair's_order": {"agree": 3, "disagree": 0}, "mean_difference": -0.54, "mean_absolute_difference_as_percent_of_the_mean_size": 13.3, "mean_absolute_difference_in_changes_between_members_as_percent_of_their_mean_size": 45.3}, "rev-vdW-DF2 against r²SCAN+rVV10": {"on_each_member's_sign": {"agree": 3, "disagree": 0}, "on_each_pair's_order": {"agree": 3, "disagree": 0}, "mean_difference": -0.557, "mean_absolute_difference_as_percent_of_the_mean_size": 13.7, "mean_absolute_difference_in_changes_between_members_as_percent_of_their_mean_size": 3.1}, "ωB97M-V against r²SCAN+rVV10": {"on_each_member's_sign": {"agree": 3, "disagree": 0}, "on_each_pair's_order": {"agree": 3, "disagree": 0}, "mean_difference": -0.167, "mean_absolute_difference_as_percent_of_the_mean_size": 4.1, "mean_absolute_difference_in_changes_between_members_as_percent_of_their_mean_size": 1.6}, "RPBE against r²SCAN+rVV10": {"on_each_member's_sign": {"agree": 3, "disagree": 0}, "on_each_pair's_order": {"agree": 3, "disagree": 0}, "mean_difference": -1.7, "mean_absolute_difference_as_percent_of_the_mean_size": 41.9, "mean_absolute_difference_in_changes_between_members_as_percent_of_their_mean_size": 14.1}}}, {"quantity": "the energy to take up the last ligand from another reagent, in eV", "methods_and_checks": ["A model of a step in thermal atomic layer etching. Materials and reagents are varied systematically, so this pair needn't be a known or workable etch. Each value is the energy of its equation's right side less the left, so a large positive one is a very unfavourable step. What isn't in square brackets is a gas. Each gas is the one written molecule, though some would condense or form dimers, as those of Al and Ga do strongly. Plane-wave PAW DFT, with no zero-point terms. Learned potentials proposed the structures, r²SCAN+rVV10 converged them, and any other method is a single point on those. RPBE has no dispersion term, so can put a state that dispersion binds, as it does a large adsorbed molecule, far too high. This sort missed our check against the temperatures at which chlorosilanes and TiCl₄ begin to etch fluoride powders, which tests only an order. Over 17 cases, the energy of an atom's whole removal from one flat face in r²SCAN+rVV10 put 28 of 38 like pairs (74%) in the measured order, where the mark was 75% and chance gives 50%. Those cases rest on seven slabs, and no other ligand or sort of surface was tested. With two or more ligands on the atom, one search alone can miss a far lower form. "], "members": [{"member": "1", "note": "[surface] + SiI₄ → [Al with 1 I] + SiFI₃.", "r²SCAN+rVV10": -0.07, "HSE06-D3(BJ)": -0.04, "rev-vdW-DF2": -0.01, "RPBE": -0.01, "ωB97M-V": -0.12}, {"member": "2", "note": "[Al with 1 I] + SiI₄ → [Al with 2 I] + SiFI₃. With 2 I, the Al atom has moved 3.3 Å from its site. By a learned potential, the surface with 2 I on its Al atom and 2 F fewer is metastable by about 0.4 eV.", "r²SCAN+rVV10": 0.06, "HSE06-D3(BJ)": 0.03, "rev-vdW-DF2": 0.06, "RPBE": 0.27, "ωB97M-V": -0.02}, {"member": "3", "note": "[Al with 2 I] + SiI₄ → [Al with 3 I] + SiFI₃. With 2 I, the Al atom has moved 3.3 Å from its site. By a learned potential, the surface with 2 I on its Al atom and 2 F fewer is metastable by about 0.4 eV.", "r²SCAN+rVV10": 0.04, "HSE06-D3(BJ)": -0.07, "rev-vdW-DF2": 0.06, "RPBE": 0.16, "ωB97M-V": -0.01}], "agreement": {"margin": 0.03, "all methods but RPBE": {"on_each_member's_sign": {"agree": 0, "disagree": 1, "too_close_to_tell": 2}, "on_each_pair's_order": {"agree": 1, "disagree": 0, "too_close_to_tell": 2}}, "all methods": {"on_each_member's_sign": {"agree": 0, "disagree": 1, "too_close_to_tell": 2}, "on_each_pair's_order": {"agree": 1, "disagree": 0, "too_close_to_tell": 2}}, "HSE06-D3(BJ) against r²SCAN+rVV10": {"on_each_member's_sign": {"agree": 1, "disagree": 1, "too_close_to_tell": 1}, "on_each_pair's_order": {"agree": 1, "disagree": 0, "too_close_to_tell": 2}, "mean_difference": -0.0367, "mean_absolute_difference_as_percent_of_the_mean_size": 100.0, "mean_absolute_difference_in_changes_between_members_as_percent_of_their_mean_size": 107.7}, "rev-vdW-DF2 against r²SCAN+rVV10": {"on_each_member's_sign": {"agree": 2, "disagree": 0, "too_close_to_tell": 1}, "on_each_pair's_order": {"agree": 2, "disagree": 0, "too_close_to_tell": 1}, "mean_difference": 0.0267, "mean_absolute_difference_as_percent_of_the_mean_size": 47.1, "mean_absolute_difference_in_changes_between_members_as_percent_of_their_mean_size": 46.2}, "ωB97M-V against r²SCAN+rVV10": {"on_each_member's_sign": {"agree": 1, "disagree": 0, "too_close_to_tell": 2}, "on_each_pair's_order": {"agree": 2, "disagree": 0, "too_close_to_tell": 1}, "mean_difference": -0.06, "mean_absolute_difference_as_percent_of_the_mean_size": 105.9, "mean_absolute_difference_in_changes_between_members_as_percent_of_their_mean_size": 23.1}, "RPBE against r²SCAN+rVV10": {"on_each_member's_sign": {"agree": 2, "disagree": 0, "too_close_to_tell": 1}, "on_each_pair's_order": {"agree": 2, "disagree": 0, "too_close_to_tell": 1}, "mean_difference": 0.13, "mean_absolute_difference_as_percent_of_the_mean_size": 229.4, "mean_absolute_difference_in_changes_between_members_as_percent_of_their_mean_size": 115.4}}}, {"quantity": "the energy of the whole removal from this site by that reagent, in eV", "methods_and_checks": ["A model of a step in thermal atomic layer etching. Materials and reagents are varied systematically, so this pair needn't be a known or workable etch. Each value is the energy of its equation's right side less the left, so a large positive one is a very unfavourable step. What isn't in square brackets is a gas. Each gas is the one written molecule, though some would condense or form dimers, as those of Al and Ga do strongly. Plane-wave PAW DFT, with no zero-point terms. Learned potentials proposed the structures, r²SCAN+rVV10 converged them, and any other method is a single point on those. RPBE has no dispersion term, so can put a state that dispersion binds, as it does a large adsorbed molecule, far too high. This sort missed our check against the temperatures at which chlorosilanes and TiCl₄ begin to etch fluoride powders, which tests only an order. Over 17 cases, the energy of an atom's whole removal from one flat face in r²SCAN+rVV10 put 28 of 38 like pairs (74%) in the measured order, where the mark was 75% and chance gives 50%. Those cases rest on seven slabs, and no other ligand or sort of surface was tested. With two or more ligands on the atom, one search alone can miss a far lower form. "], "members": [{"member": "1", "note": "[surface] + SiI₄ → [vacancy] + AlF₂I + SiFI₃.", "r²SCAN+rVV10": 3.26, "HSE06-D3(BJ)": 3.03, "rev-vdW-DF2": 2.7, "RPBE": 1.61, "ωB97M-V": 3.06}, {"member": "2", "note": "[surface] + 2 SiI₄ → [vacancy] + AlFI₂ + 2 SiFI₃.", "r²SCAN+rVV10": 3.01, "HSE06-D3(BJ)": 2.85, "rev-vdW-DF2": 2.54, "RPBE": 1.4, "ωB97M-V": 2.82}, {"member": "3", "note": "[surface] + 3 SiI₄ → [vacancy] + AlI₃ + 3 SiFI₃.", "r²SCAN+rVV10": 2.75, "HSE06-D3(BJ)": 2.63, "rev-vdW-DF2": 2.36, "RPBE": 1.19, "ωB97M-V": 2.56}], "agreement": {"margin": 0.03, "all methods but RPBE": {"on_each_member's_sign": {"agree": 3, "disagree": 0}, "on_each_pair's_order": {"agree": 3, "disagree": 0}}, "all methods": {"on_each_member's_sign": {"agree": 3, "disagree": 0}, "on_each_pair's_order": {"agree": 3, "disagree": 0}}, "HSE06-D3(BJ) against r²SCAN+rVV10": {"on_each_member's_sign": {"agree": 3, "disagree": 0}, "on_each_pair's_order": {"agree": 3, "disagree": 0}, "mean_difference": -0.17, "mean_absolute_difference_as_percent_of_the_mean_size": 5.7, "mean_absolute_difference_in_changes_between_members_as_percent_of_their_mean_size": 21.6}, "rev-vdW-DF2 against r²SCAN+rVV10": {"on_each_member's_sign": {"agree": 3, "disagree": 0}, "on_each_pair's_order": {"agree": 3, "disagree": 0}, "mean_difference": -0.473, "mean_absolute_difference_as_percent_of_the_mean_size": 15.7, "mean_absolute_difference_in_changes_between_members_as_percent_of_their_mean_size": 33.3}, "ωB97M-V against r²SCAN+rVV10": {"on_each_member's_sign": {"agree": 3, "disagree": 0}, "on_each_pair's_order": {"agree": 3, "disagree": 0}, "mean_difference": -0.193, "mean_absolute_difference_as_percent_of_the_mean_size": 6.4, "mean_absolute_difference_in_changes_between_members_as_percent_of_their_mean_size": 2.0}, "RPBE against r²SCAN+rVV10": {"on_each_member's_sign": {"agree": 3, "disagree": 0}, "on_each_pair's_order": {"agree": 3, "disagree": 0}, "mean_difference": -1.61, "mean_absolute_difference_as_percent_of_the_mean_size": 53.4, "mean_absolute_difference_in_changes_between_members_as_percent_of_their_mean_size": 17.6}}}]}